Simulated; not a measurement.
{"formula": "Ga2O3", "space_group": "C2/m", "property": "a dopant's or impurity's charge states, levels and formation energy", "of": {"defect": "interstitial Ag"}, "series": ["Guests between the atoms in Ga2O3 (C2/m)", "Ag between the atoms in different crystals"], "results": {"r²SCAN": {"method": {"name": "r²SCAN supercell at one k-point, searched from several starting structures in PBEsol, corrected for its size, and set against HSE06's band edges, with the energies of the states that are stable or nearly so from a larger supercell of 160 atoms", "program": "VASP 6.6.1 for the supercells and the alignment of the band edges, and our DFT code for the host's permittivities, gap in HSE06 and competing phases, with our own scripts for the search, the relaxations and the size correction", "known_error": "As it's run here, against 10 measured levels of interstitials (all in Si or Ge), this method was 0.08 eV off on average, or 7% of the gap (18% at worst), where guessing mid-gap is 27% off. Any that it didn't find in the gap (2) count as at its edge. That passed our mark. As it's run here, against 33 measured levels of 4d and 5d metals on a site (21 in Si or Ge), this method was 0.18 eV off on average, or 14% of the gap (35% at worst), and mostly too high, where guessing mid-gap is 26% off. Any that it didn't find in the gap (5) count as at its edge. That passed our mark. The tests of the method as it's run here weren't blind: the calculation, and our rules for which values count, were refined after results on those cases had been seen, though nothing was fitted to them. Formation energies were checked only for 8 interstitial 3d metals in Si, and were 0.43 eV (16%) from measured ones on average, and mostly too low.", "formation_energies": "They are VASP's, all lowered by 0.11 eV, which is our DFT code's difference from it on single points at a charge of +1, each with its own elements. That is because VASP's PAW files here are lighter."}, "values": {"host_band_gap_in_HSE06_eV": 4.2, "stable_charges": [1, 0], "further_charges_may_be_stable": true, "transition_levels": [{"charges": "+1/0", "rests_on": "a hydrogen-like model with r²SCAN's band mass", "above_valence_band_eV": 4.17, "below_conduction_band_eV": 0.03, "kind": "shallow donor"}], "formation_energy_with_fermi_level_at_valence_band_top_eV": {"+1": 1.48, "0": 5.64}, "formation_energy_with_fermi_level_in_mid_gap_eV": 3.58, "growth_for_these_energies": {"favours_the_defect": "most", "chemical_potentials_from_elements_at_0_K_eV": {"Ag": 0.0}, "in_equilibrium_with": ["elemental Ag"]}}, "bader_charges": {"method": "Bader's partition of r²SCAN's density in our DFT code, on VASP's structures and spins, in units of e. They are usually much smaller than formal charges.", "by_the_cell's_charge": {"+3": {"guest": 1.21, "nearest_neighbours": [{"element": "O", "count": 3, "mean_charge": -1.16, "in_the_perfect_crystal": -1.33}]}, "+1": {"guest": 0.52, "nearest_neighbours": [{"element": "O", "count": 3, "mean_charge": -1.27, "in_the_perfect_crystal": -1.33}]}}}, "second_code": {"method": "Our DFT code repeated the stable states in r²SCAN as single points on VASP's structures and spins, with its own PAW files and its own energies of the elements. It then searched each for a lower electronic state, with the spin free and the atoms held. The structures, the band edges, any change in a larger supercell and any hydrogen-like estimate are taken from the first calculation, so those aren't checked.", "formation_energy_from_the_elements_in_mid_gap": {"VASP_eV": 3.69, "dft_eV": 3.58, "difference_as_percent": -3.1}, "search_by_charge": {"+3": "It found no state more than 0.05 eV lower.", "+1": "It found no state more than 0.05 eV lower."}}}, "HSE06": {"method": {"name": "HSE06 supercell at one k-point, with the atoms relaxed from where r²SCAN left them after a search in PBEsol, and also from where the other hybrid did, and corrected for its size, with r²SCAN's changes of energy in a larger supercell of 160 atoms", "program": "Our DFT code, after the semilocal runs in VASP 6.6.1, with our own scripts for the search, the relaxations and the size correction", "known_error": "As it's run here, against 9 measured levels of interstitials (all in Si or Ge), this method was 0.13 eV off on average, or 12% of the gap (28% at worst), where guessing mid-gap is 26% off. Any that it didn't find in the gap (2) count as at its edge. That missed our pass mark, since it lacked over a fifth of the levels. It gave no value for 1 more. As it's run here, against 33 measured levels of 4d and 5d metals on a site (21 in Si or Ge), this method was 0.12 eV off on average, or 10% of the gap (32% at worst), and mostly too high, where guessing mid-gap is 26% off. Any that it didn't find in the gap (6) count as at its edge. That passed our mark. The tests of the method as it's run here weren't blind: the calculation, and our rules for which values count, were refined after results on those cases had been seen, though nothing was fitted to them."}, "values": {"host_band_gap_eV": 4.21, "stable_charges": null, "transition_levels": [{"charges": "+3/+1", "above_valence_band_eV": null, "below_conduction_band_eV": null}, {"charges": "+1/0", "rests_on": "a hydrogen-like model with r²SCAN's band mass", "above_valence_band_eV": 4.17, "below_conduction_band_eV": 0.03, "kind": "shallow donor"}]}}, "DD-RSH-CAM": {"method": {"name": "DD-RSH-CAM supercell at one k-point, with the atoms relaxed from where r²SCAN left them after a search in PBEsol, and corrected for its size, with r²SCAN's changes of energy in a larger supercell of 160 atoms", "program": "Our DFT code, after the semilocal runs in VASP 6.6.1, with our own scripts for the search, the relaxations and the size correction", "known_error": "As it's run here, against 9 measured levels of interstitials (all in Si or Ge), this method was 0.23 eV off on average, or 20% of the gap (54% at worst), and mostly too high, where guessing mid-gap is 26% off. Any that it didn't find in the gap (2) count as at its edge. That missed our pass mark, since it lacked over a fifth of the levels. It gave no value for 1 more. As it's run here, against 31 measured levels of 4d and 5d metals on a site (21 in Si or Ge), this method was 0.17 eV off on average, or 13% of the gap (32% at worst), and mostly too high, where guessing mid-gap is 25% off. Any that it didn't find in the gap (6) count as at its edge. That passed our mark. It gave no value for 2 more. The tests of the method as it's run here weren't blind: the calculation, and our rules for which values count, were refined after results on those cases had been seen, though nothing was fitted to them."}, "values": {"host_band_gap_eV": 5.72, "stable_charges": null, "transition_levels": [{"charges": "+5/+3", "above_valence_band_eV": null, "below_conduction_band_eV": null}, {"charges": "+3/+1", "above_valence_band_eV": null, "below_conduction_band_eV": null}, {"charges": "+1/0", "rests_on": "a hydrogen-like model with r²SCAN's band mass", "above_valence_band_eV": 5.69, "below_conduction_band_eV": 0.03, "kind": "shallow donor"}]}}}, "formation_energy_from_the_elements_in_mid_gap": {"about": "The guest comes from its element at 0 K, and any atom that it replaces returns to its own, so no compound limits their chemical potentials. The Fermi level is in the middle of HSE06's gap, and each method has its own lowest charge there. The elements have r²SCAN's structures and magnetic orders in each method, but for weak moments and moves worth under 0.05 eV, and any change that r²SCAN found in a larger supercell is added in each. Unless it's noted otherwise, the r²SCAN and rev-vdW-DF2 values are VASP's, shifted by our DFT code's difference from it on single points in r²SCAN. The HSE06 value comes from the same code and supercells as its levels, with no dispersion forces. The rev-vdW-DF2 value comes from single points in VASP on r²SCAN's structures and spins, at each charge within 0.5 eV of the lowest in r²SCAN. HSE06's and rev-vdW-DF2's formation energies haven't been checked against measurements.", "r²SCAN": {"program": "VASP, shifted towards our DFT code", "charge": 1, "energy_eV": 3.58}, "HSE06": {"program": "our DFT code", "charge": 1, "energy_eV": 3.75, "by_charge_with_fermi_level_at_valence_band_top_eV": {"+1": 1.65}}, "rev-vdW-DF2": {"program": "VASP, shifted towards our DFT code", "charge": 1, "energy_eV": 3.59}, "agreement": {"on_the_sign": "they agree", "spread_eV": 0.17, "spread_as_percent_of_the_mean_size": 5}}, "explaining_quantities": {"about": "These are for the first supercell, and the charges that came out stable, except those whose energy is only an estimate. Each functional relaxes from the last one's structure, and stops once it's predicted to gain under 8 meV more (16 in r²SCAN, after its first step), so distances may be a few hundredths of an Å off its own minimum, or still the last one's. One k-point can split bonds that should be equal, by as much as 6% for a soft centre in a narrow gap, and so a splitting of that size doesn't show a real distortion. A guest's move off its site may be false too. Orbitals are Kohn–Sham ones at the supercell's one k-point, which misses the band edges, and count from that functional's own valence-band top with no correction for the cell's charge, so they aren't transition levels. The nearest atoms needn't all be bonded.", "host_band_edges_on_r²SCAN's_structure_with_the_mean_potentials_aligned": {"r²SCAN": {"valence_band_top_eV": 0.0, "conduction_band_bottom_eV": 3.0}, "HSE06": {"valence_band_top_eV": -0.86, "conduction_band_bottom_eV": 3.34}}, "host_static_permittivity_in_r²SCAN_principal_values": [10.1, 10.5, 12.4], "r²SCAN": {"moments_and_shares": "within VASP's atomic spheres", "by_charge": {"+3": {"is_settled": false, "nearest_atoms_Å": {"O": [1.89, 1.91, 2.28, 2.33]}, "largest_move_of_a_host_atom_Å": 2.01, "the_cell's_moment_μB": 0, "highest_filled_orbital": {"eV": 0.03, "percent_on_the_guest": 5}, "lowest_empty_orbital": {"eV": 1.0, "percent_on_the_guest": 42}}, "+1": {"nearest_atoms_Å": {"O": [2.02, 2.06, 2.41], "Ga": [2.51, 2.52]}, "largest_move_of_a_host_atom_Å": 0.67, "the_cell's_moment_μB": 0, "highest_filled_orbital": {"eV": 0.61, "percent_on_the_guest": 46}, "lowest_empty_orbital": {"eV": 3.73, "percent_on_the_guest": 5}}}}, "HSE06": {"moments_and_shares": "Hirshfeld's and Voronoi's, in our DFT code", "by_charge": {"+3": {"is_settled": false, "nearest_atoms_Å": {"O": [1.88, 1.89, 2.24, 2.32]}, "largest_move_of_a_host_atom_Å": 2.03, "the_cell's_moment_μB": 0, "highest_filled_orbital": {"eV": 0.06, "percent_on_the_guest": 8}, "lowest_empty_orbital": {"eV": 2.17, "percent_on_the_guest": 40}}, "+1": {"is_settled": false, "nearest_atoms_Å": {"O": [2.01, 2.05, 2.42], "Ga": [2.52]}, "largest_move_of_a_host_atom_Å": 0.62, "the_cell's_moment_μB": 0, "highest_filled_orbital": {"eV": 0.76, "percent_on_the_guest": 39}, "lowest_empty_orbital": {"eV": 4.95, "percent_on_the_guest": 4}}}}, "DD-RSH-CAM": {"moments_and_shares": "Hirshfeld's and Voronoi's, in our DFT code", "by_charge": {"+5": {"is_settled": false, "nearest_atoms_Å": {"O": [1.93, 2.06, 2.06, 2.06, 2.06]}, "largest_move_of_a_host_atom_Å": 1.52, "the_cell's_moment_μB": 0, "highest_filled_orbital": {"eV": -0.1, "percent_on_the_guest": 0}, "lowest_empty_orbital": {"eV": 4.04, "percent_on_the_guest": 33}}, "+3": {"is_settled": false, "nearest_atoms_Å": {"O": [1.87, 1.87, 2.14, 2.26]}, "largest_move_of_a_host_atom_Å": 2.04, "the_cell's_moment_μB": 0, "highest_filled_orbital": {"eV": 0.13, "percent_on_the_guest": 8}, "lowest_empty_orbital": {"eV": 3.92, "percent_on_the_guest": 42}}, "+1": {"is_settled": false, "nearest_atoms_Å": {"O": [2.02, 2.06, 2.41], "Ga": [2.51]}, "largest_move_of_a_host_atom_Å": 0.58, "the_cell's_moment_μB": 0, "highest_filled_orbital": {"eV": 0.8, "percent_on_the_guest": 37}, "lowest_empty_orbital": {"eV": 6.49, "percent_on_the_guest": 4}}}}}, "structure": {"host": {"relaxed_in": "r²SCAN", "relaxed_by": "our DFT code", "cell": {"a": 12.256, "b": 3.04, "c": 5.809, "beta": 103.81}, "sites": [["Ga", "4i", 0.0905, 0, 0.2948], ["Ga", "4i", 0.3413, 0, 0.1856], ["O", "4i", 0.1642, 0, 0.6091], ["O", "4i", 0.1733, 0, 0.0635], ["O", "4i", 0.4963, 0, 0.7562]], "starting_structure": "a measured one from the Crystallography Open Database"}, "defect_in_r²SCAN": {"supercell_vectors_Å": [[7.517, 1.52, -5.638], [-6.128, 7.599, -0.002], [4.74, 7.599, 5.643]], "the_16_nearest_atoms_from_the_guest_by_charge_Å": {"+3, not settled": [["O", -0.49, -0.01, 1.83], ["O", 0.52, -0.04, -1.83], ["O", 1.84, 1.31, 0.28], ["O", -1.84, -1.39, -0.33], ["O", -1.92, 1.42, -0.31], ["O", 1.94, -1.44, 0.3], ["Ga", 2.39, -0.06, -1.19], ["Ga", -2.58, 0.0, 0.98], ["Ga", 0.9, 2.92, 0.13], ["Ga", -0.15, -1.66, 2.64], ["Ga", 1.02, -3.02, 0.05], ["O", -0.4, 2.96, 1.49], ["O", -0.32, -3.07, 1.41], ["Ga", -0.62, 1.56, 2.95], ["Ga", 0.8, 1.57, -2.94], ["O", 0.39, 3.01, -1.64]], "+1": [["O", -1.89, -0.51, 0.49], ["O", 1.55, 1.17, -0.68], ["O", 1.31, -1.9, -0.72], ["Ga", -1.97, -0.46, -1.48], ["Ga", 1.85, 1.19, 1.22], ["O", 0.33, 1.11, 2.35], ["O", -0.41, -0.42, -2.57], ["Ga", 1.72, -0.43, -2.01], ["Ga", -1.75, 1.14, 1.76], ["Ga", 1.71, -1.93, 1.1], ["O", -1.28, 2.57, 0.52], ["O", 0.26, -1.9, 2.3], ["O", 2.7, -0.42, 1.42], ["Ga", -1.72, -2.01, 1.72], ["Ga", -1.7, 2.61, -1.26], ["O", -2.77, 1.15, -1.61]]}}}, "notes": {"on all the methods": ["Charges from +5 to −1 were calculated, in a supercell of 80 atoms whose images lie 9.5 Å apart. There, at one mean-value k-point, away from Γ, VASP relaxed 131 defect structures with PBEsol, and then, with r²SCAN, the best at each charge that the defect held. A relaxation stops, often at its first step in the second functional, once it is predicted to gain under 4 meV more in the first or 8 meV in the second (16 after its first step), and that gain is counted. One that runs out of steps may have up to 50 meV left. The size correction (after Kumagai and Oba) uses a static permittivity of 10.1 to 12.5 by axis. Of the structures in PBEsol, 60 began from random places, at charges of +5, +4, +3, +2 and +1, and 18 of these came to no usable end. Where PBEsol left other forms near the best there, the lowest few were relaxed in r²SCAN too. Last, nine in PBEsol began from the best structure of a nearby charge. That stage, with its finds carried to nearby charges, lowered the first supercell's own state by 0.29 eV at +3 and 0.07 eV at +1. Since the first supercell's size can decide between close structures, one more of them, at a charge of +1, was relaxed in r²SCAN in a larger one too. No clearly lower state came of that.", "Only its likeliest places and some random ones were calculated, so a lower one may have been missed.", "A guest that takes a host atom's site, and leaves that atom between the others, can count as this defect too, but the search often misses such forms. The values aren't compared with those of the two as separate defects, which may cost less.", "Only the nearest neighbours are listed, so longer bonds may be left out.", "Every value leaves out spin–orbit coupling, which in r²SCAN hardly changes the host's gap.", "The host was relaxed with its symmetry kept. On a coarser k-mesh that both codes took, VASP's gap with the supercell's PAW files differs from our DFT code's in HSE06 by −0.022 eV (−0.5%), and in DD-RSH-CAM by −0.020 eV (−0.4%).", "DD-RSH-CAM's share of exact exchange comes from the electronic permittivity in r²SCAN, and wasn't made self-consistent. Fitted to the screening in the random-phase approximation on r²SCAN's bands, its inverse range is 1.48 Å⁻¹.", "The search can still miss a lower structure. In 91 settled defects of a random sample, twelve further random starting structures at each charge that they held lowered the least energy at some Fermi level by over 0.1 eV in 11, in r²SCAN's first supercell. The median of those falls was 0.4 eV (17% of the gap), and the largest 1.9 eV. Counting unstable charges too, 27 of 424 states fell by over 0.1 eV. This record's values include no such further random structures.", "At a charge of +3 and +1, the stage with random starts replaced the search's earlier state, for a gain of under 0.5 eV. That earlier state may not have gone on to any larger supercell or hybrid, where it could be the lower. ", "To scale any error here, 0.1 eV is 2.4% of this crystal's gap in HSE06. The tests and other runs of ours that the methods' notes cite mostly used earlier builds of the programs."], "on r²SCAN": ["Aligned by the mean electrostatic potential, HSE06's valence-band top lies 0.86 eV below r²SCAN's, and its conduction-band bottom 0.34 eV above r²SCAN's, whose gap is 3.00 eV with the supercell's settings. Unless it is said below, a deep level stays put while those edges move, so its depth changes by that edge's shift.", "With r²SCAN, VASP also relaxed the states that are stable or nearly so in a larger supercell, of 160 atoms whose images lie 12.2 Å apart, and corrected them likewise. That changed their energies by +0.19 eV at +5, +0.23 eV at +4, −0.52 eV at +3, +0.14 eV at +2 and +0.03 eV at +1. The results include those changes, while the structures and the relaxation that follows a capture are the first cell's. Any other charge takes the change of the nearest one that was repeated. Counting from the valence-band top, the first cell alone gave (+3/+2) at 0.84 eV; (+2/+1) at 1.21 eV; (+1/0) shallow, about 0.03 eV from the conduction-band bottom by a hydrogen-like model. Not all of that is settled. A still larger cell might move (+3/+1) by up to as much again, either way.", "The level (+1/0) is shallow: no deeper state of its electron was found by a search that began in PBEsol, and a hydrogen-like model with a calculated band mass of 0.26 free-electron masses binds it by roughly 0.03 eV.", "At a charge of +1, it has 3 O at 2.02 to 2.41 Å. At a charge of +3, it has 3 O at 1.89 to 2.28 Å, and 2 Ga atoms have moved 1.5 to 2.0 Å off their sites.", "The following capture's numbers are only for information, and aren't settled, since the energy of one of its two charges isn't. At a charge of +3 the defect can capture an electron from the conduction-band bottom, which frees 2.69 eV. Of that relaxation, 0.15 eV is the correction for the cell's size, mostly for the ions' polarisation beyond it. The motion and its forces are only those within the cell. An atom moves by 1.5 Å or more, even to the nearest copy of the final structure. Any error in HSE06's gap passes into these energies. So this capture's relaxation may include a step from one well to another, which one pair of parabolas doesn't describe, and no phonon energy, Huang–Rhys factor, barrier or width is given. The two charges' structures weren't found in matching places and orientations, and copies that are alike in the crystal can differ in energy in this supercell at its one k-point. So the final state was relaxed again from its copy nearest the initial structure, and ended 0.07 eV higher. The relaxation above is to the state as first found, and is unsure by at least that difference, which is 7% of it. This capture is at the level (+3/+2), 1.50 eV above the valence-band top and 2.69 eV below the conduction-band bottom. That isn't among the levels above, since the state at a charge of +2 misses being stable by 0.20 eV where it comes nearest. In that state, with one unpaired electron and 40% of the atoms' spin on one Ag, it has 2 O at 1.96 Å.", "Where Ag has a partly filled d or f shell, its levels are less sure, since r²SCAN misplaces such a shell. No search was made for a distortion that traps its electron on the host's atoms, and one so light is taken to stay free.", "At a charge of +3, but for the move of the valence-band top to HSE06's, holes are bound hardly more deeply than in the perfect crystal, if at all, and may lie on the host. So that charge isn't counted. Whether a charge more positive than +1 is stable isn't known, since that turns on an energy that this method can't give.", "These numbers aren't settled, and are only for information. With the Fermi level at the valence-band top, the formation energy came out at −0.26 eV at a charge of +5, −0.37 eV at +4, −1.12 eV at +3 and 0.38 eV at +2. Counted from the valence-band top, the runs put the level (+3/+1) at 1.30 eV.", "With the Fermi level at the valence-band top, the formation energy is 11.18 eV at a charge of −1. By these runs that charge is never stable, and in a larger cell the defect may not keep it.", "HSE06 often makes so wide a gap too narrow, by a few tenths of an eV or, in the widest, by over 2 eV, so levels may lie further from one edge or both than is given, and one just inside the true gap may be missed. The edges' error also passes into the formation energies of charged states, and of those with a shallow or localised carrier.", "The chemical potentials rest on energies at 0 K in r²SCAN, by our DFT code, of the elements, the host and any competing phases, each relaxed within its symmetry and searched for lower magnetic states in small cells. Those phases were picked from lists of known and predicted crystals by earlier calculations and learned potentials' estimates, so one may have been missed. Unmeasured cells that seem to be only the host with a little of the guest weren't counted."], "on HSE06": ["Our DFT code then relaxed the perfect cell and eight of the defect's structures in HSE06, on the same lattice. The perfect cell's atoms moved by up to 0.02 Å, which gained 0.03 eV, and the defect's structures were given the same moves beforehand. The valence-band top and the gap of 4.21 eV are HSE06's by our DFT code for the crystal's own cell, whose atoms were relaxed likewise, but on a k-mesh and with its symmetry kept. That widened the gap by 0.01 eV.", "The study in r²SCAN has these doubts. At a charge of +3, but for the move of the valence-band top to HSE06's, holes are bound hardly more deeply than in the perfect crystal, if at all, and may lie on the host. So that charge isn't counted. Whether a charge more positive than +1 is stable isn't known, since that turns on an energy that this method can't give. The hybrid started only from its structures and what those became in the other hybrid, so a level beside a charge of +3 isn't settled here either.", "At each structure's end our DFT code searched for a lower electronic state, with the net spin free. The atoms were held in that search, so it can miss a state that is lower only once they have moved. For the states that count it found none more than 0.03 eV lower.", "At a charge of +5 the defect was also relaxed from the structure and spin that it has in DD-RSH-CAM, which gave the state that counts, whose gain on relaxing is from there.", "With r²SCAN, VASP also relaxed the states that are stable or nearly so in a larger supercell, of 160 atoms whose images lie 12.2 Å apart, and corrected them likewise. That changed their energies by +0.19 eV at +5, +0.23 eV at +4, −0.52 eV at +3, +0.14 eV at +2 and +0.03 eV at +1. HSE06 wasn't run in that cell, and its energies at those charges are given the same changes. A still larger cell might move a level by up to as much again, either way. Any other charge takes the change of the nearest one that was repeated.", "As the Fermi level rises through the gap, the defect's charge seems to go from +3 to +1, then 0. (+3/+1) isn't settled, and came out 1.09 eV above the valence-band top and 3.12 eV below the conduction-band bottom. It takes more than one electron at once (negative U), and there the charge +2 lies 0.20 eV higher. (+1/0) is shallow: no deeper state of its electron was found, and a hydrogen-like model with a calculated band mass of 0.26 free-electron masses binds it by roughly 0.03 eV. No negative state was found to be stable in the gap.", "Counting from the valence-band top, the study from r²SCAN's energies, in HSE06's gap of 4.20 eV on r²SCAN's structure, has (+3/+1) at 1.30 eV; (+1/0) shallow, about 0.03 eV from the conduction-band bottom by a hydrogen-like model. Not all of that study's levels are settled.", "At a charge of +1, it has 3 O at 2.01 to 2.42 Å. At a charge of +3, it has 3 O at 1.88 to 2.24 Å, and 2 Ga atoms have moved 1.6 to 2.0 Å off their sites.", "The defect's own relaxation in HSE06 gained 0.36 eV at +5, 0.10 eV at +4, 0.06 eV at +3, 0.05 eV at +2, 0.04 eV at +1, 0.13 eV at 0 and 0.05 eV at −1.", "The following capture's numbers are only for information, and aren't settled, since one of its two states isn't counted as stable. At a charge of +3 the defect can capture an electron from the conduction-band bottom, which frees 2.91 eV. Of that relaxation, 0.15 eV is the correction for the cell's size, mostly for the ions' polarisation beyond it. The motion and its forces are only those within the cell. An atom moves by 1.5 Å or more, even to the nearest copy of the final structure. Any error in HSE06's gap passes into these energies. So this capture's relaxation may include a step from one well to another, which one pair of parabolas doesn't describe, and no phonon energy, Huang–Rhys factor, barrier or width is given. The two charges' structures weren't found in matching places and orientations, and copies that are alike in the crystal can differ in energy in this supercell at its one k-point. So the final state was relaxed again from its copy nearest the initial structure, and ended 0.07 eV higher. The relaxation above is to the state as first found, and is unsure by at least that difference, which is 7% of it. This capture is at the level (+3/+2), 1.29 eV above the valence-band top and 2.91 eV below the conduction-band bottom. That isn't among the levels above, since the state at a charge of +2 misses being stable by 0.20 eV where it comes nearest. In that state, with one unpaired electron and 44% of the atoms' spin on one Ag, it has 2 O at 1.96 Å.", "Where Ag has a partly filled d or f shell, its levels are less sure, since its starting structures and spins come from semilocal functionals, and a hybrid too can misplace such a shell. No search was made for a distortion that traps its electron on the host's atoms, and one so light is taken to stay free.", "A shallow level's depth isn't the hybrid's own, since the model takes the mass and permittivity that the study in r²SCAN used. HSE06 often makes so wide a gap too narrow, by a few tenths of an eV or, in the widest, by over 2 eV, so levels may lie further from one edge or both than is given, and one just inside the true gap may be missed."], "on DD-RSH-CAM": ["Our DFT code then relaxed the perfect cell and seven of the defect's structures in DD-RSH-CAM, on the same lattice. The perfect cell's atoms moved by up to 0.06 Å, which gained 0.18 eV, and the defect's structures were given the same moves beforehand. The valence-band top and the gap of 5.72 eV are DD-RSH-CAM's by our DFT code for the crystal's own cell, whose atoms were relaxed likewise, but on a k-mesh and with its symmetry kept. That widened the gap by 0.04 eV. DD-RSH-CAM's share of exact exchange falls from 100% at short range to 26% at long range, which is the inverse of the crystal's electronic permittivity, and is half way between at 0.3 Å.", "The study in r²SCAN has these doubts. At a charge of +3, but for the move of the valence-band top to HSE06's, holes are bound hardly more deeply than in the perfect crystal, if at all, and may lie on the host. So that charge isn't counted. Whether a charge more positive than +1 is stable isn't known, since that turns on an energy that this method can't give. The hybrid started only from its structures, so a level beside a charge of +3 isn't settled here either.", "At each structure's end our DFT code searched for a lower electronic state, with the net spin free. The atoms were held in that search, so it can miss a state that is lower only once they have moved. At a charge of +5 the state that counts is that search's, with opposed moments and no net spin, and lies 0.16 eV below the state with no net spin from which the search began, which is part of its gain on relaxing.", "With r²SCAN, VASP also relaxed the states that are stable or nearly so in a larger supercell, of 160 atoms whose images lie 12.2 Å apart, and corrected them likewise. That changed their energies by +0.19 eV at +5, +0.23 eV at +4, −0.52 eV at +3, +0.14 eV at +2 and +0.03 eV at +1. DD-RSH-CAM wasn't run in that cell, and its energies at those charges are given the same changes. A still larger cell might move a level by up to as much again, either way. Any other charge takes the change of the nearest one that was repeated.", "As the Fermi level rises through the gap, the defect's charge seems to go from +5 to +3, then +1, then 0. (+5/+3) isn't settled, and came out 0.20 eV above the valence-band top and 5.53 eV below the conduction-band bottom. It takes more than one electron at once (negative U), and there the charge +4 lies 0.39 eV higher. (+3/+1) isn't settled, and came out 1.92 eV above the valence-band top and 3.80 eV below the conduction-band bottom. It takes more than one electron at once (negative U), and there the charge +2 lies 0.15 eV higher. (+1/0) is shallow: no deeper state of its electron was found, and a hydrogen-like model with a calculated band mass of 0.26 free-electron masses binds it by roughly 0.03 eV. No negative state was found to be stable in the gap (though the crossing (+1/−1) lies only 0.19 eV inside the conduction band).", "Counting from the valence-band top, the study from r²SCAN's energies, in HSE06's gap of 4.2 eV, has (+3/+1) at 1.30 eV; (+1/0) shallow, about 0.03 eV from the conduction-band bottom by a hydrogen-like model. That puts (+3/+1) 2.89 eV below HSE06's conduction-band bottom. Not all of that study's levels are settled.", "At a charge of +1, it has 3 O at 2.02 to 2.41 Å. At a charge of +3, it has 4 O at 1.87 to 2.26 Å, and 2 Ga atoms have moved 1.6 to 2.0 Å off their sites. At a charge of +5, it has 6 O at 1.93 to 2.06 Å, and 2 Ga atoms have moved 1.5 Å away from it.", "At a charge of −1 it can rearrange, but the best such structure that was found misses being stable by 0.42 eV where it comes nearest: it has 3 O at 2.13 to 2.33 Å and 3 Ga at 2.53 Å, and one O atom has moved 0.8 Å away from it.", "The defect's own relaxation in DD-RSH-CAM gained 0.59 eV at +5, 0.36 eV at +4, 0.27 eV at +3, 0.16 eV at +2, 0.11 eV at +1, 0.29 eV at 0 and 0.10 eV at −1.", "The following capture's numbers are only for information, and aren't settled, since one of its two states isn't counted as stable. At a charge of +3 the defect can capture an electron from the conduction-band bottom, which frees 3.65 eV. Of that relaxation, 0.13 eV is the correction for the cell's size, mostly for the ions' polarisation beyond it. The motion and its forces are only those within the cell. An atom moves by 1.5 Å or more, even to the nearest copy of the final structure. Any error in DD-RSH-CAM's gap passes into these energies. So this capture's relaxation may include a step from one well to another, which one pair of parabolas doesn't describe, and no phonon energy, Huang–Rhys factor, barrier or width is given. The two charges' structures weren't found in matching places and orientations, and copies that are alike in the crystal can differ in energy in this supercell at its one k-point. So the final state was relaxed again from its copy nearest the initial structure, and ended 0.06 eV higher. The relaxation above is to the state as first found, and is unsure by at least that difference, which is 6% of it. This capture is at the level (+3/+2), 2.07 eV above the valence-band top and 3.65 eV below the conduction-band bottom. That isn't among the levels above, since the state at a charge of +2 misses being stable by 0.15 eV where it comes nearest. In that state, with one unpaired electron and 48% of the atoms' spin on one Ag, it has 2 O at 1.95 Å.", "Where Ag has a partly filled d or f shell, its levels are less sure, since its starting structures and spins come from semilocal functionals, and a hybrid too can misplace such a shell. That near the valence-band top, and at so high a charge, (+5/+3) may not lie in the gap at all, given the error of the correction for the cell's size. At a charge of +5 the correction for the cell's size is 3.5 eV. It takes the charge as a point, and hasn't been tested here at so high a charge, so what rests on that state is less sure than usual. No search was made for a distortion that traps its electron on the host's atoms, and one so light is taken to stay free.", "A shallow level's depth isn't the hybrid's own, since the model takes the mass and permittivity that the study in r²SCAN used. In our tests on oxides of Zn, Cd or main-group metals, DD-RSH-CAM's gap was usually wider than the measured one, in nine of them by 0.7 eV on average. So this gap may be too wide, and levels may lie nearer one edge or both than is given.", "The search can miss holes that are trapped on separate anions, and the hybrid was given a further start for them only where its notes say so, on one choice of atoms. So a state with several holes may lie lower than any here, by some tenths of an eV or more, which would move or add levels on the valence band's side."]}, "run_times": ["HSE06 single point, with a search for lower states, in our DFT code, 2 runs (80 to 81 atoms): 228 to 758 s each on 8 vCPUs (AMD EPYC, Intel Xeon).", "HSE06 relaxation, with a search for lower states, in our DFT code, 2 runs (80 to 81 atoms): 163 to 788 s each on 8 vCPUs (AMD EPYC).", "HSE06 band edges of the host in our DFT code (10 atoms): 18 s on 16 vCPUs (AMD EPYC).", "HSE06 relaxation of the host's own cell in our DFT code (10 atoms): 97 s on 8 vCPUs (Intel Xeon).", "HSE06 band edges of the host in our DFT code (10 atoms): 29 s on 8 vCPUs (AMD EPYC).", "HSE06 relaxation, with a search for lower states, in our DFT code, 7 runs (81 atoms): 16 to 35 s each on one H200.", "HSE06 relaxation, with a search for lower states, in our DFT code (81 atoms): 31 s on one H100.", "DD-RSH-CAM single point, with a search for lower states, in our DFT code, 2 runs (80 to 81 atoms): 378 to 1,551 s each on 8 vCPUs (AMD EPYC, Intel Xeon).", "DD-RSH-CAM relaxation, with a search for lower states, in our DFT code, 2 runs (80 to 81 atoms): 300 to 1,009 s each on 8 vCPUs (AMD EPYC).", "DD-RSH-CAM band edges of the host in our DFT code (10 atoms): 24 s on 16 vCPUs (AMD EPYC).", "DD-RSH-CAM relaxation of the host's own cell in our DFT code (10 atoms): 240 s on 8 vCPUs (Intel Xeon).", "DD-RSH-CAM band edges of the host in our DFT code (10 atoms): 210 s on 8 vCPUs (Intel Xeon).", "DD-RSH-CAM relaxation, with a search for lower states, in our DFT code, 6 runs (81 atoms): 30 to 67 s each on one H200.", "DD-RSH-CAM relaxation, with a search for lower states, in our DFT code (81 atoms): 30 s on one H100.", "HSE06 single point of a reference in our DFT code (1 atoms): 16 s on 8 vCPUs (AMD EPYC).", "r²SCAN single point, with a search for lower states, in our DFT code, 3 runs (80 to 81 atoms): 55 to 92 s each on 8 vCPUs (AMD EPYC, Intel Xeon).", "r²SCAN single point of a reference in our DFT code (1 atoms): 4 s on 8 vCPUs (AMD EPYC).", "G₀W₀ of the host in our DFT code (10 atoms): 16 s on 16 vCPUs (AMD EPYC).", "G₀W₀ of a doped supercell in our DFT code, 2 runs (81 atoms): 134 to 255 s each on 16 vCPUs (Intel Xeon)."]}